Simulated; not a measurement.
{"material": "amorphous SiO₂/largely crystalline HfO₂ with an oxide layer of 75% Sc and 25% V", "family": "dipole layers between amorphous silica and largely crystalline hafnia", "design": {"dopant": "V", "codopant": "Sc", "share": 75}, "added_cations_1e14_per_cm2": {"Sc": 5.44, "V": 1.81}, "method": "Learned potentials made this structure. NEP89 quenched the two films, and PET-MAD relaxed them, and then, with every mass set to 25 u, melted the middle of the stack at 5000 K, held it at 3200 K for 4.5 ps, cooled it to 1400 K in 9 ps and then to 100 K, and relaxed it. r²SCAN at 500 eV (PAW, Γ point, dipole correction) then relaxed it for up to 12 steps, towards 0.12 eV/Å. Atoms tagged 0 stayed where the potentials put them, and those tagged 2 moved as one body. The undoped stacks' and crystalline oxides' values were calculated beforehand in the DFT code, with the same PAW files. A threshold shift is the vacuum step of a blank, which is the same stack with a layer of HfO₂, less this stack's.", "check_against_measurements": "This method missed its check: for six elements, differences between mean shifts were 0.32 V off, where 0.25 was allowed and predicting no change gives 0.44. That supports a large change's direction, and not its size. The other quantities are unchecked. Measured with Sc alone, in other stacks: −0.05 V for a whole film of its oxide, with fixed charge taken out (Adachi et al., ECS Transactions 11(4), 157, 2007). No measured shift was compared for V.", "limits": "There is no silicon channel, gate metal or fixed charge, and the layer was put at the interface by hand. The potentials have no explicit long-range electrostatics. PET-MAD's energies favour large dipoles more than r²SCAN's do, so it probably exaggerates differences between layers. The slab's free faces can set its gap. The melt's height is fixed by an assumed volume for each oxide, which the added thickness mostly repeats.", "note": "This is one small glass. Its step scatters from glass to glass by 0.6 to 1.2 V, depending on the layer, so only the mean of many is a prediction. A state's shares are as the DFT code divides it among the atoms, and another division would give other shares.", "zero_of_the_shifts": "The blank only adds HfO₂ to HfO₂, which should shift nothing, yet its vacuum step lies 0.26 ± 0.05 V from that of the stack with no layer, for an unknown cause. So the zero of these shifts is unsure by about that much, and those from the blank were mostly more negative than the measured ones. This layer's mean shift is negative from the blank and positive from the stack with no layer, so the calculation doesn't show which way it moves a threshold.", "threshold_shift_of_all_cells_V": {"mean": -0.195, "standard_error": 0.083, "cells": 126, "mean_from_the_stack_with_no_layer": 0.074}, "r2SCAN": {"vacuum_step_hafnia_less_silica_eV": -1.612, "slab_gap_eV": 3.058, "highest_filled_state_shares": {"Si": 0.0, "O": 0.95, "Hf": 0.04, "V": 0.0, "Sc": 0.0}, "lowest_empty_state_shares": {"Si": 0.01, "O": 0.28, "Hf": 0.01, "V": 0.66, "Sc": 0.05}, "threshold_shift_V": -0.082, "largest_force_left_eV_per_angstrom": 0.074, "dopants": {"Sc": {"effective_coordination_number": 4.4, "oxygen_bond_angstrom": 2.041, "share_of_its_oxygens_on_Si": 0.33, "share_of_its_oxygens_on_Hf": 0.54}, "V": {"effective_coordination_number": 3.67, "oxygen_bond_angstrom": 1.708, "share_of_its_oxygens_on_Si": 0.12, "share_of_its_oxygens_on_Hf": 0.38}}, "Si_O_Si_bridges": 43, "oxygens_on_one_Si": 10, "O_O_bonds": 0}, "structure_from_the_learned_potentials": {"cell_angstrom": [10.5, 10.5, 29.0], "elements": "Si O O O O O Si O O O O O Si Si O Si O O O Si O O O Si O Si Si Si O O Si Si O Si Si Si O O O Si Si O Si O O Si O O O O O Si O Si O O O O Si O Si O Si O O O O O O O O O O O O O O O Hf Hf O O O O O Hf Hf Hf Hf O O O O O O O Hf O Hf Hf O Hf O Hf Hf O O O O O Hf O O O O O O Hf O O O Hf O O Hf Hf O Hf O O Hf O Hf Hf O Hf O O O O O O Hf Hf O V O O O O O Sc O O O Sc O V Sc Sc O Sc O O O Sc", "tags": "1101111100111111100001001000011101100010000010000010101010100010111001111112221212212121112122112122222122211121121221121211111222122122111222111111111111111111111111", "positions_angstrom": [[10.322, 2.696, 11.407], [3.616, 6.56, 13.714], [5.498, 1.942, 7.767], [6.405, 6.297, 13.931], [9.465, 2.177, 12.673], [3.868, 8.056, 9.876], [3.449, 6.498, 9.535], [5.081, 0.596, 14.869], [8.62, 5.064, 6.667], [3.021, 6.167, 7.973], [4.8, 5.607, 9.872], [9.679, 4.098, 10.936], [5.197, 8.656, 10.622], [6.11, 1.836, 15.197], [5.482, 4.742, 12.317], [8.566, 2.754, 13.888], [7.72, 5.851, 11.585], [2.45, 4.68, 5.764], [6.457, 4.384, 7.996], [3.416, 8.642, 6.228], [3.221, 0.674, 7.407], [8.398, 5.733, 9.132], [1.993, 8.897, 7.024], [6.089, 3.212, 6.944], [9.416, 2.936, 15.22], [8.752, 9.887, 7.289], [2.376, 6.126, 6.458], [6.188, 8.374, 7.779], [5.011, 3.895, 5.941], [3.409, 1.602, 9.841], [5.055, 7.269, 13.55], [4.94, 4.302, 10.846], [9.232, 0.253, 5.989], [8.97, 5.526, 10.608], [0.985, 7.352, 10.722], [0.744, 7.982, 7.55], [3.233, 3.182, 7.759], [9.786, 8.64, 7.461], [0.946, 7.936, 9.182], [7.53, 5.58, 7.783], [8.826, 3.444, 6.568], [0.48, 1.343, 7.607], [0.002, 1.269, 6.047], [3.533, 9.895, 5.198], [2.209, 6.262, 10.561], [3.462, 3.5, 6.16], [7.404, 2.807, 6.097], [4.726, 8.61, 7.161], [8.807, 0.345, 8.608], [3.287, 2.171, 5.253], [8.783, 7.788, 14.436], [3.953, 1.818, 8.308], [1.404, 2.543, 11.714], [2.821, 0.724, 5.8], [2.411, 0.261, 14.193], [9.991, 2.781, 5.64], [5.796, 2.93, 10.618], [9.069, 2.975, 8.11], [6.934, 5.213, 12.815], [6.768, 6.92, 7.361], [9.789, 1.638, 8.667], [0.836, 6.633, 6.62], [2.927, 2.422, 11.196], [7.237, 9.408, 7.115], [5.33, 7.821, 12.055], [10.191, 1.677, 10.188], [0.81, 6.139, 14.75], [3.229, 7.18, 5.547], [1.272, 0.677, 5.286], [10.07, 6.604, 10.937], [3.372, 3.937, 10.97], [6.288, 8.462, 9.411], [1.109, 5.414, 19.938], [9.037, 5.365, 20.1], [9.073, 2.005, 20.103], [10.135, 5.41, 23.753], [2.078, 5.416, 23.792], [7.646, 3.668, 21.984], [2.631, 1.783, 18.27], [0.93, 0.161, 23.373], [6.327, 1.728, 19.619], [10.172, 3.66, 21.796], [2.079, 8.91, 23.793], [3.826, 7.2, 18.2], [4.88, 5.422, 23.734], [10.349, 0.18, 19.615], [3.51, 8.915, 22.258], [10.437, 3.75, 19.617], [2.512, 5.476, 18.367], [4.12, 0.168, 18.02], [4.881, 1.922, 23.736], [8.852, 0.221, 18.236], [10.172, 7.162, 21.796], [4.921, 7.167, 21.776], [1.365, 0.025, 17.976], [0.957, 4.212, 17.695], [8.763, 5.418, 22.28], [3.747, 8.952, 20.119], [8.762, 1.918, 22.28], [0.93, 7.163, 23.375], [7.648, 7.17, 21.985], [6.171, 0.17, 23.368], [4.88, 8.92, 23.732], [2.487, 8.814, 18.445], [0.932, 3.662, 23.375], [2.392, 0.162, 21.975], [4.92, 3.665, 21.78], [1.045, 8.957, 19.908], [1.317, 7.192, 18.107], [3.8, 5.399, 20.064], [6.172, 3.669, 23.368], [1.064, 2.014, 19.53], [6.278, 9.007, 19.583], [7.32, 5.42, 23.797], [3.782, 1.832, 20.1], [2.394, 3.665, 21.978], [10.135, 8.918, 23.752], [7.728, 5.448, 18.448], [7.931, 4.198, 13.518], [2.082, 1.912, 23.792], [6.889, 1.555, 16.562], [6.172, 7.17, 23.365], [6.297, 5.458, 19.975], [5.396, 8.201, 14.826], [5.222, 7.154, 19.606], [7.358, 7.318, 15.624], [6.543, 3.766, 18.184], [3.511, 1.915, 22.261], [7.322, 1.921, 23.802], [7.644, 0.172, 21.986], [5.118, 3.698, 19.63], [7.32, 8.921, 23.798], [3.51, 5.417, 22.26], [5.118, 0.137, 19.774], [2.392, 7.165, 21.973], [8.762, 8.921, 22.279], [9.07, 8.954, 20.171], [2.344, 1.643, 16.238], [2.991, 9.161, 16.295], [4.919, 0.168, 21.779], [10.14, 1.912, 23.749], [10.17, 0.158, 21.793], [10.447, 7.197, 19.697], [7.804, 2.047, 18.296], [0.451, 9.478, 15.299], [1.852, 10.35, 15.682], [5.108, 3.071, 15.028], [8.258, 5.605, 16.336], [2.405, 3.956, 14.2], [1.029, 8.202, 12.098], [2.971, 5.557, 16.258], [7.915, 8.838, 18.417], [9.072, 7.194, 18.253], [9.064, 3.679, 18.037], [3.826, 1.832, 12.432], [5.689, 1.391, 11.883], [3.608, 3.602, 18.23], [2.47, 5.558, 14.696], [3.38, 2.174, 14.521], [9.975, 4.492, 16.28], [7.199, 1.788, 13.897], [5.106, 9.65, 16.199], [7.03, 9.1, 16.57], [5.341, 10.2, 11.073], [6.516, 6.975, 17.909], [0.156, 7.973, 13.93]]}, "structure_after_r2SCAN": {"cell_angstrom": [10.5, 10.5, 29.0], "elements": "Si O O O O O Si O O O O O Si Si O Si O O O Si O O O Si O Si Si Si O O Si Si O Si Si Si O O O Si Si O Si O O Si O O O O O Si O Si O O O O Si O Si O Si O O O O O O O O O O O O O O O Hf Hf O O O O O Hf Hf Hf Hf O O O O O O O Hf O Hf Hf O Hf O Hf Hf O O O O O Hf O O O O O O Hf O O O Hf O O Hf Hf O Hf O O Hf O Hf Hf O Hf O O O O O O Hf Hf O V O O O O O Sc O O O Sc O V Sc Sc O Sc O O O Sc", "tags": "1101111100111111100001001000011101100010000010000010101010100010111001111112221212212121112122112122222122211121121221121211111222122122111222111111111111111111111111", "positions_angstrom": [[10.411, 2.768, 11.342], [3.647, 6.757, 13.444], [5.498, 1.942, 7.767], [6.425, 6.377, 13.818], [9.598, 2.294, 12.646], [3.868, 8.126, 9.838], [3.477, 6.551, 9.515], [5.157, 0.788, 14.636], [8.62, 5.064, 6.667], [3.021, 6.167, 7.973], [4.869, 5.716, 9.835], [9.76, 4.154, 10.85], [5.21, 8.747, 10.544], [6.196, 1.998, 15.027], [5.505, 4.75, 12.241], [8.659, 2.866, 13.819], [7.734, 5.857, 11.498], [2.45, 4.68, 5.764], [6.457, 4.384, 7.996], [3.416, 8.642, 6.228], [3.221, 0.674, 7.407], [8.457, 5.779, 9.088], [1.993, 8.897, 7.024], [6.089, 3.212, 6.944], [9.484, 3.063, 15.166], [8.752, 9.887, 7.289], [2.376, 6.126, 6.458], [6.188, 8.374, 7.779], [5.011, 3.895, 5.941], [3.422, 1.564, 9.818], [5.126, 7.397, 13.411], [5.017, 4.357, 10.731], [9.232, 0.253, 5.989], [9.024, 5.579, 10.565], [1.025, 7.394, 10.7], [0.744, 7.982, 7.55], [3.233, 3.182, 7.759], [9.786, 8.64, 7.461], [0.958, 7.935, 9.164], [7.53, 5.58, 7.783], [8.826, 3.444, 6.568], [0.48, 1.343, 7.607], [0.002, 1.269, 6.047], [3.533, 9.895, 5.198], [2.253, 6.307, 10.564], [3.462, 3.5, 6.16], [7.404, 2.807, 6.097], [4.726, 8.61, 7.161], [8.807, 0.345, 8.608], [3.287, 2.171, 5.253], [8.832, 8.008, 14.16], [3.953, 1.818, 8.308], [1.492, 2.632, 11.634], [2.821, 0.724, 5.8], [2.417, 0.564, 13.947], [9.991, 2.781, 5.64], [5.894, 2.998, 10.504], [9.069, 2.975, 8.11], [6.946, 5.251, 12.74], [6.768, 6.92, 7.361], [9.789, 1.638, 8.667], [0.836, 6.633, 6.62], [3.0, 2.482, 11.101], [7.237, 9.408, 7.115], [5.465, 7.931, 11.943], [10.216, 1.693, 10.183], [0.863, 6.314, 14.595], [3.229, 7.18, 5.547], [1.272, 0.677, 5.286], [10.111, 6.656, 10.964], [3.45, 3.97, 10.75], [6.32, 8.492, 9.387], [1.352, 5.77, 19.62], [9.288, 5.742, 19.772], [9.302, 2.351, 19.769], [10.395, 5.779, 23.413], [2.338, 5.785, 23.453], [7.906, 4.037, 21.645], [2.834, 2.149, 17.974], [1.19, 0.529, 23.033], [6.573, 2.081, 19.318], [10.432, 4.028, 21.456], [2.339, 9.278, 23.453], [4.052, 7.586, 17.85], [5.139, 5.791, 23.394], [10.576, 0.532, 19.291], [3.77, 9.283, 21.918], [10.681, 4.104, 19.304], [2.73, 5.832, 18.053], [4.279, 0.488, 17.715], [5.141, 2.29, 23.396], [9.101, 0.592, 17.882], [10.432, 7.531, 21.457], [5.18, 7.535, 21.436], [1.536, 0.372, 17.7], [1.187, 4.53, 17.398], [9.023, 5.786, 21.941], [4.001, 9.308, 19.796], [9.022, 2.286, 21.94], [1.19, 7.531, 23.035], [7.908, 7.538, 21.645], [6.43, 0.539, 23.028], [5.139, 9.288, 23.392], [2.692, 9.171, 18.159], [1.191, 4.03, 23.035], [2.652, 0.531, 21.635], [5.179, 4.034, 21.44], [1.275, 9.297, 19.62], [1.531, 7.54, 17.792], [4.049, 5.776, 19.712], [6.432, 4.037, 23.028], [1.302, 2.369, 19.249], [6.5, 9.368, 19.15], [7.579, 5.788, 23.457], [4.028, 2.189, 19.766], [2.654, 4.034, 21.638], [10.395, 9.287, 23.412], [7.964, 5.774, 18.135], [7.991, 4.299, 13.468], [2.341, 2.28, 23.452], [6.92, 1.71, 16.417], [6.432, 7.538, 23.025], [6.537, 5.812, 19.647], [5.453, 8.348, 14.664], [5.454, 7.507, 19.254], [7.436, 7.533, 15.398], [6.769, 4.1, 17.847], [3.771, 2.283, 21.921], [7.582, 2.29, 23.463], [7.904, 0.54, 21.646], [5.356, 4.045, 19.291], [7.579, 9.29, 23.458], [3.77, 5.786, 21.92], [5.351, 0.497, 19.432], [2.651, 7.534, 21.633], [9.022, 9.289, 21.939], [9.299, 9.323, 19.815], [2.457, 1.95, 15.98], [3.093, 9.483, 16.009], [5.178, 0.536, 21.439], [10.399, 2.28, 23.409], [10.43, 0.527, 21.454], [10.657, 7.549, 19.357], [8.032, 2.393, 17.98], [0.515, 9.744, 15.141], [1.915, 10.653, 15.453], [5.248, 3.269, 14.852], [8.474, 5.862, 16.041], [2.488, 4.177, 13.968], [1.107, 8.328, 12.011], [3.173, 5.836, 15.956], [8.172, 9.239, 18.028], [9.269, 7.552, 17.906], [9.288, 4.034, 17.764], [3.965, 1.986, 12.315], [5.801, 1.464, 11.771], [3.831, 3.95, 17.916], [2.538, 5.778, 14.448], [3.505, 2.421, 14.316], [10.165, 4.758, 15.979], [7.312, 1.887, 13.765], [5.231, 9.861, 15.99], [7.192, 9.382, 16.224], [5.345, 10.299, 10.959], [6.699, 7.242, 17.522], [0.208, 8.204, 13.807]]}, "run_times": ["melt and quench of 2 cells with the learned potential PET-MAD, 64 runs (166 atoms): 2,687 to 6,491 s each on 4 vCPUs (AMD EPYC, Intel Xeon).", "r²SCAN relaxation, 128 runs (166 atoms): 112 to 1,077 s each on 16 vCPUs (AMD EPYC, Intel Xeon).", "HSE06 single point, 4 runs (166 atoms): 555 to 1,062 s each on 16 vCPUs (AMD EPYC, Intel Xeon)."]}